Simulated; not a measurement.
{"formula": "CaHAsO4·H2O", "space_group": "Pbcn", "property": "point defect", "of": {"defect": "interstitial H"}, "method": {"name": "r²SCAN+rVV10 supercell at one k-point, searched from several starting structures in PBEsol, corrected for its size, and set against HSE06's band edges", "program": "VASP 6.6.1, with our DFT code for the band edges and the permittivity, and pydefect 0.10.1 for the correction"}, "notes": ["Charges from +1 to −1 were calculated, in a supercell of 160 atoms whose images lie 10.5 Å apart. There, at one mean-value k-point, away from Γ, VASP relaxed eleven defect structures with PBEsol, and then, with r²SCAN+rVV10, the best at each charge that the defect held. A relaxation stops, often at its first step in the second functional, once it is predicted to gain under 4 meV more in the first or 8 meV in the second, and that gain is counted. One that runs out of steps may have up to 50 meV left. The size correction (after Kumagai and Oba) uses a static permittivity of 6.5 to 8.1 by axis.", "Only its likeliest places were calculated, so a lower one may have been missed. Only the nearest neighbours are listed, so longer bonds may be left out. HSE06 often makes so wide a gap too narrow, by a few tenths of an eV or, in the widest, by over 2 eV, so levels may lie further from one edge or both than is given, and one just inside the true gap may be missed. The edges' error also passes into the formation energies of charged states, and of those with a shallow or localised carrier.", "The remaining notes are on the crystal's structure and ground state.", "The gap in r²SCAN+rVV10 is typically 20 to 30% too narrow, by our tests."], "caution": "Some of these results are doubtful; see the notes after them.", "structure": {"cell": {"a": 6.877, "b": 7.885, "c": 15.766}, "sites": [["Ca", "8d", 0.1238, 0.1844, 0.0459], ["H", "8d", 0.0841, 0.1254, 0.6498], ["H", "8d", 0.172, 0.0126, 0.2137], ["H", "8d", 0.1857, 0.236, 0.3118], ["As", "8d", 0.1258, 0.4393, 0.8875], ["O", "8d", 0.0438, 0.303, 0.577], ["O", "8d", 0.0448, 0.3677, 0.364], ["O", "8d", 0.1074, 0.0051, 0.6595], ["O", "8d", 0.2037, 0.0626, 0.465], ["O", "8d", 0.2181, 0.3533, 0.7943]], "relaxed_in": "r²SCAN+rVV10", "starting_structure": "a measured one from the Crystallography Open Database"}, "values": {"host_band_gap_eV": 6.28, "stable_charges": null, "transition_levels": [{"charges": "+1/0", "above_valence_band_eV": null, "below_conduction_band_eV": null}, {"charges": "0/-1", "above_valence_band_eV": null, "below_conduction_band_eV": null}], "formation_energy_with_fermi_level_at_valence_band_top_eV": {"+1": -2.79, "0": null, "-1": 5.68}, "formation_energy_with_fermi_level_in_mid_gap_eV": 0.35, "growth_for_these_energies": {"favours_the_defect": "most", "chemical_potentials_from_elements_at_0_K_eV": {"H": -0.71}, "in_equilibrium_with": ["H₂ gas at 1000 K and 1 bar"]}, "opposite_growth": {"chemical_potentials_from_elements_at_0_K_eV": {"H": -1.05}, "in_equilibrium_with": ["O₂ gas at 1000 K and 1 bar", "solid H₂O from the Materials Project"], "adds_to_formation_energy_eV": 0.34}, "unpaired_electrons": {"+1": 0, "0": 1, "-1": 0}}, "ground_state": {"method": "r²SCAN+rVV10", "program": "our DFT code", "energy_above_hull_meV_per_atom": 5, "magnetic_order": "none"}, "notes_on_the_results": {"notes": ["Aligned by the mean electrostatic potential, HSE06's valence-band top lies 0.81 eV below r²SCAN+rVV10's, and its conduction-band bottom 0.51 eV above r²SCAN+rVV10's, whose gap is 4.95 eV with the supercell's settings. Unless it is said below, a deep level stays put while those edges move, so its depth changes by that edge's shift.", "At a charge of +1, it has 1 O at 0.98 Å. At a charge of −1, it has 1 O at 0.98 Å, and one O atom has moved 1.6 Å away from it. At a charge of 0 the defect has the localised electron. 30% of its orbital is on one As, with 60% in all on four O nearby. The As's 4 bonds to O, of 1.66 to 1.76 Å, lengthen by between 0.05 and 0.29 Å. At one O, the angle between its two bonds closes from 128° to 117°.", "These energies put the crystal 5 meV per atom above its competing phases of other formulas, which is within the functional's error, so it is taken as level with them, which narrows the chemical potentials' range or fixes them.", "The following capture's numbers are only for information, and aren't settled, since the energy of one of its two charges isn't. At a charge of 0 the defect can capture a hole from the valence-band top, which frees 4.21 eV. The atoms then move, by 4.9 amu^½ Å in mass-weighted distance, and give 2.33 eV to phonons, so the emission peaks at 1.88 eV. Of that relaxation, 0.33 eV is the correction for the cell's size, mostly for the ions' polarisation beyond it. The motion and its forces are only those within the cell. By the forces that set off that motion, the phonons' mean energy is 78 meV, and so the Huang–Rhys factor is 30. That makes the band 1.01 eV wide at half its height in the cold, and 1.06 eV at 300 K. The two states' parabolas cross 0.38 eV up, which is the classical barrier to capture without light. Any error in HSE06's gap passes into these energies.", "In r²SCAN+rVV10 the lowest state at a charge of −1 came from the proton's own structure, and lies 0.64 eV below the best from the other starting structures. From +1 to that state the H stays bonded to O, and one H–O bond lengthens from 1.00 to 1.61 Å.", "At a charge of 0 the electron is loosely trapped. In our tests such ones came out up to 1.1 eV deeper than in HSE06, so that charge's energy and levels aren't settled. H is bonded at −1 as it is at +1, so it isn't a hydride there, and the two electrons are on the host.", "These numbers aren't settled, and are only for information. The charges that came out stable are +1, 0 and −1. With the Fermi level at the valence-band top, the formation energy came out at 1.42 eV at a charge of 0. A localised carrier's energy is from an orbital of the distorted cell without it, and moves with its band edge from r²SCAN to HSE06. Counted from the valence-band top, the runs put the level (+1/0) at 4.21 eV and the level (0/−1) at 4.26 eV.", "H₂ and O₂ are taken as no richer than at 1000 K and 1 bar, and all else is at 0 K. Steam and hydrogen's other gaseous compounds are counted only as solids at 0 K, so in a crystal that hydrogen reduces easily the true formation energy is higher. With the Fermi level less than 2.79 eV above the valence-band top, or less than 0.59 eV below the conduction-band bottom, its energy is below zero, so it would form until it had pushed the Fermi level back."], "on_the_method": {"known_error": "This sort of defect wasn't checked systematically, but donors' levels deeper than 0.1 eV were 0.4 eV from measured ones on average, and anion vacancies' 0.6 eV; formation energies were 0.5 eV off for Schottky and Frenkel pairs, nearly all in halides, and a like calculation of neutral oxygen vacancies was 0.8 eV off."}}, "run_times": {"this_property": ["Our DFT code, r²SCAN single point, 2 runs (80 atoms): 17 s (12 k-points) and 28 s (48 k-points) on 16 vCPUs (AMD EPYC).", "Our DFT code, r²SCAN single point with band energies, 3 runs (80 atoms): from 13 s (30 k-points, bands at 4 k-points) to 34 s (12 k-points, bands at 22 k-points) on 16 vCPUs (AMD EPYC), summing to 66 s.", "Our DFT code, HSE06 single point with band energies (80 atoms, 8 k-points, bands at 1 k-point): 3.0 min on 32 vCPUs (AMD EPYC).", "Our DFT code, r²SCAN DFPT Γ-point phonons, permittivity and Born charges with their ground state (80 atoms, 12 k-points, further k-points of its own for the field's response): 3.4 min on 16 vCPUs (AMD EPYC).", "pydefect, finite-size charge corrections, 23 runs: 2 to 7 s each on 4 vCPUs, summing to 62 s.", "Its runs, timed or not, include those on the perfect crystal, and any on an element, but not those behind its hull of competing phases."]}}